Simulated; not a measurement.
{"series": "Capture at the levels of Al_Zn–v_Zn in wurtzite ZnO", "what_changes": "the charge", "about": "These values are gathered from the members' own records, and the series may have further members that aren't given here. A pair of members is compared in the methods that have both. The methods disagree on it if two put it in opposite orders, each by more than any stated margin, and it's otherwise too close to tell if one is within that margin. Signs are counted likewise. A percentage is null where the mean size is within the margin. Agreement between methods doesn't show that they're right.", "quantities": [{"quantity": "the level above the valence band, in eV", "methods_and_checks": ["DFT, in supercells of 120 to 224 sites, with the screened hybrid HSE06, r²SCAN with 1/ε∞ of exact exchange (DD-r²SCAN), the middle-range hybrid HISS and plain r²SCAN. Each has its own band edges and its own curves, along the line between the two charges' minima. A small v is a vacancy. HSE06's levels passed their lab check, missing 55 measured ones, mostly in Si, Ge and GaN, by 0.13 eV on average (10% of the gap), while HISS's and r²SCAN's failed it. HSE06's differences within a host missed by 0.14 eV, nearly their own mean size, its only three in oxides were about 0.4 eV too shallow, and no gate oxide or silicon nitride was checked."], "members": [{"member": "(+1/0)", "note": "Its own record has further notes. It's outside the gap in r²SCAN.", "HSE06": 0.45, "DD-r²SCAN": 0.96, "HISS": 0.97, "r²SCAN": -0.12}, {"member": "(0/-1)", "HSE06": 0.78, "DD-r²SCAN": 1.3, "HISS": 1.31, "r²SCAN": 0.25}], "agreement": {"margin": 0.03, "all methods": {"on_each_pair's_order": {"disagree": 0}}, "DD-r²SCAN against HSE06": {"on_each_member's_sign": {"agree": 2, "disagree": 0}, "on_each_pair's_order": {"disagree": 0}, "mean_difference": 0.515, "mean_absolute_difference_as_percent_of_the_mean_size": 83.7, "mean_absolute_difference_in_changes_between_members_as_percent_of_their_mean_size": 3.0}, "HISS against HSE06": {"on_each_member's_sign": {"agree": 2, "disagree": 0}, "on_each_pair's_order": {"disagree": 0}, "mean_difference": 0.525, "mean_absolute_difference_as_percent_of_the_mean_size": 85.4, "mean_absolute_difference_in_changes_between_members_as_percent_of_their_mean_size": 3.0}, "r²SCAN against HSE06": {"on_each_pair's_order": {"disagree": 0}, "mean_difference": -0.55, "mean_absolute_difference_as_percent_of_the_mean_size": 89.4, "mean_absolute_difference_in_changes_between_members_as_percent_of_their_mean_size": 12.1}}}, {"quantity": "the mean of the two charges' relaxation energies, in eV", "methods_and_checks": ["DFT, in supercells of 120 to 224 sites, with the screened hybrid HSE06, r²SCAN with 1/ε∞ of exact exchange (DD-r²SCAN), the middle-range hybrid HISS and plain r²SCAN. Each has its own band edges and its own curves, along the line between the two charges' minima. A small v is a vacancy. These missed their lab check: 20 in HSE06, mostly in GaN, were too large by 0.17 eV on average (53% of their mean), as an offset and not a factor, though changes within a host were good to 28%."], "members": [{"member": "(+1/0)", "note": "Its own record has further notes.", "HSE06": 0.65, "DD-r²SCAN": 0.86}, {"member": "(0/-1)", "HSE06": 0.73, "DD-r²SCAN": 0.88, "HISS": 1.01, "r²SCAN": 0.27}]}, {"quantity": "the classical barrier to capturing an electron, in eV, where the level is in the gap and the curves give one under 2.5", "methods_and_checks": ["DFT, in supercells of 120 to 224 sites, with the screened hybrid HSE06, r²SCAN with 1/ε∞ of exact exchange (DD-r²SCAN), the middle-range hybrid HISS and plain r²SCAN. Each has its own band edges and its own curves, along the line between the two charges' minima. A small v is a vacancy. These missed their lab check: half of 16 in HSE06 were 0.12 to 2.3 eV where the measured activation energy is under 0.09, so a high one doesn't show that the real capture is slow."], "members": [{"member": "(+1/0)", "note": "Its own record has further notes. HSE06's is 0.6 to 1.0, by where the extension begins. DD-r²SCAN's and HISS's rest on an extended curve. In HSE06 the range of the electron's barrier includes an extension from a point at which two orbitals seem to mix, which tends to be too high."}, {"member": "(0/-1)"}]}, {"quantity": "the classical barrier to capturing a hole, in eV, where the level is in the gap and the curves give one under 2.5", "methods_and_checks": ["DFT, in supercells of 120 to 224 sites, with the screened hybrid HSE06, r²SCAN with 1/ε∞ of exact exchange (DD-r²SCAN), the middle-range hybrid HISS and plain r²SCAN. Each has its own band edges and its own curves, along the line between the two charges' minima. A small v is a vacancy. These missed their lab check: half of 16 in HSE06 were 0.12 to 2.3 eV where the measured activation energy is under 0.09, so a high one doesn't show that the real capture is slow."], "members": [{"member": "(+1/0)", "note": "Its own record has further notes. DD-r²SCAN's and HISS's rest on an extended curve.", "HSE06": 0.01, "DD-r²SCAN": 0.01, "HISS": 0.0}, {"member": "(0/-1)", "note": "HSE06's and HISS's rest on an extended curve.", "HSE06": 0.04, "HISS": 0.05, "r²SCAN": 0.0}], "agreement": {"margin": 0.03, "all methods": {"on_each_member's_sign": {"agree": 0, "disagree": 0, "too_close_to_tell": 2}, "on_each_pair's_order": {"agree": 0, "disagree": 0}}, "HISS against HSE06": {"on_each_member's_sign": {"disagree": 0}, "on_each_pair's_order": {"agree": 0, "disagree": 0}, "mean_difference": 0.0, "mean_absolute_difference_as_percent_of_the_mean_size": null, "mean_absolute_difference_in_changes_between_members_as_percent_of_their_mean_size": null}}}]}